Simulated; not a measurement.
{"formula": "MgTi2MnIr2Al2", "space_group": "P-4m2", "property": "magnetic ordering temperature, exchange couplings and magnons", "method": {"name": "r²SCAN linear response, with a classical Monte Carlo", "program": "The DFT code and UppASD 6.0.2"}, "notes": ["The spins are turned slightly, with all the electrons free to relax, and the energy is mapped on E = −Σ J e·e over pairs of unit vectors, so a positive J favours parallel spins.", "The Curie–Weiss temperature is much rougher than an ordering temperature, and can have the wrong sign where couplings compete.", "A coupling's neighbours are the number of such pairs that an atom of its first site has, on average.", "The values leave out spin–orbit coupling.", "The remaining notes are on the crystal's structure and ground state.", "r²SCAN can give a metal moments that are too large, or that the real one lacks, and can choose the wrong order."], "caution": "Some of these results are doubtful; see the notes after them.", "values": {"neel_temperature_K": 449, "mean_field_temperature_K": 636, "curie_weiss_temperature_K": -217, "model_keeps_the_order": true, "magnon_bandwidth_meV": 102, "fastest_magnon_speed_km_per_s": 30, "slowest_magnon_speed_km_per_s": 18, "mean_spins_with_what_they_induce_μB": {"Mn": 4.29}, "chief_couplings": [{"pair": "Mn–Mn", "distance_Å": 4.38, "neighbours": 4, "spins": "opposed", "J_meV": -26.2}, {"pair": "Mn–Mn", "distance_Å": 6.16, "neighbours": 2, "spins": "parallel", "J_meV": 9.1}, {"pair": "Mn–Mn", "distance_Å": 6.19, "neighbours": 4, "spins": "parallel", "J_meV": 10.6}, {"pair": "Mn–Mn", "distance_Å": 7.56, "neighbours": 8, "spins": "opposed", "J_meV": -0.6}, {"pair": "Mn–Mn", "distance_Å": 10.71, "neighbours": 8, "spins": "parallel", "J_meV": -0.9}]}, "structure": {"cell": {"a": 4.379, "c": 6.158}, "sites": [["Mg", "1a", 0, 0, 0], ["Ti", "2g", 0, 0.5, 0.2554], ["Mn", "1c", 0.5, 0.5, 0.5], ["Ir", "1b", 0.5, 0.5, 0], ["Ir", "1d", 0, 0, 0.5], ["Al", "2g", 0, 0.5, 0.7439]], "relaxed_in": "r²SCAN", "starting_structure": "a calculated one from the Open Quantum Materials Database"}, "ground_state": {"method": "r²SCAN", "program": "dft", "energy_above_hull_meV_per_atom": 13, "magnetic_order": "antiferromagnetic"}, "notes_on_the_results": {"notes": ["In this calculation it is a metal.", "All of one atom's couplings add up to: Mn +165 meV. In such a sum each counts as positive where it favours this order. The model fades them out between 12 and 24 Å, and each sum is of the faded ones, though the chief couplings are given whole. In the model, parallel spins lie 110 meV per spin above this order, with the structure held.", "In the model this order is stable against every small turn, so no spiral, canting or other order lies lower.", "The magnons are from linear spin-wave theory without anisotropy. The higher magnons would be broadened by the electrons' spin flips.", "The response is on a k-mesh of 432 points, with a smearing of 0.1 eV.", "A metal's distant couplings converge slowly. In our test on 142 metals of up to 16 atoms, by the force theorem, a k-mesh 1.5 times as fine, with the couplings faded out by 36 Å, changed the mean-field temperature by a median 1%. It changed those stiffnesses and magnon speeds that we would give as values by a median 3%, and one in ten by over 14%, and it reversed the order's stability against small turns in 9 of the metals."]}, "run_times": {"this_property": ["r²SCAN single point (16 atoms, 54 k-points, spin-polarised, light settings): 14 s on 4 vCPUs (AMD EPYC).", "r²SCAN single point with exchange couplings (16 atoms, 432 k-points, spin-polarised): 5.3 min on 16 vCPUs (Intel Xeon).", "UppASD, classical Heisenberg Monte Carlo temperature scan with the model's ground state and spin waves (2 spins and 486 couplings per cell, supercells of some thousands of spins): 4.7 min on 2 vCPUs (Intel Xeon).", "Together these used 95 vCPU-minutes."]}}